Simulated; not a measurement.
{"formula": "MgH10As4O16", "space_group": "P-1", "property": "effective masses", "method": {"name": "r²SCAN+rVV10 without spin–orbit coupling or phonons, as the bare bands' conductivity masses, averaged over each edge's carriers at 300 K", "program": "The DFT code and BoltzTraP2 26.3.1", "known_error": "We have no test on bands as narrow as its holes', whose masses depend strongly on the functional, and whose real carriers often hop as small polarons, while in our tests the electrons' masses of 12 semiconductors were 8% off HSE06's."}, "notes": ["A carrier's mass is the harmonic mean over directions.", "The distance to the next band is the least at one k-point, among the states within 0.1 eV of the edge.", "Coordinates of k are in the reciprocal axes of the conventional cell.", "The remaining notes are on the crystal's structure and ground state.", "The gap in r²SCAN+rVV10 is typically 20 to 30% too narrow, by our tests."], "structure": {"cell": {"a": 5.435, "b": 7.276, "c": 8.24, "alpha": 99.81, "beta": 99.02, "gamma": 92.8}, "sites": [["Mg", "1a", 0, 0, 0], ["H", "2i", 0.0072, 0.3637, 0.2382], ["H", "2i", 0.2122, 0.137, 0.5597], ["H", "2i", 0.3517, 0.3232, 0.9556], ["H", "2i", 0.3851, 0.907, 0.2694], ["H", "2i", 0.4159, 0.4217, 0.3571], ["As", "2i", 0.0413, 0.3226, 0.7439], ["As", "2i", 0.4218, 0.8292, 0.7764], ["O", "2i", 0.0899, 0.2308, 0.546], ["O", "2i", 0.138, 0.8157, 0.8258], ["O", "2i", 0.1156, 0.8322, 0.1779], ["O", "2i", 0.1205, 0.4878, 0.2787], ["O", "2i", 0.3195, 0.405, 0.8688], ["O", "2i", 0.3399, 0.1597, 0.0675], ["O", "2i", 0.4298, 0.6419, 0.6195], ["O", "2i", 0.4455, 0.0239, 0.6841]], "relaxed_in": "r²SCAN+rVV10", "starting_structure": "a calculated one from the Open Quantum Materials Database"}, "values": {"electron_mass_mₑ": 0.51, "electron_masses_by_direction_mₑ": {"at 26° from [111]": 0.48, "at 23° from [1−11]": 0.52, "at 11° from [10−1]": 0.54}, "electron_density_of_states_mass_mₑ": 0.5, "effective_density_of_conduction_states_at_300_K_per_cm3": 9e+18, "conduction_bottom_at": "Γ", "distance_to_the_next_conduction_band_eV": 1.69, "hole_mass_mₑ": 9.2, "hole_masses_by_direction_mₑ": {"at 3° from a": 5.1, "at 10° from b": 9.7, "at 9° from the normal to the ab plane": 38}, "hole_density_of_states_mass_mₑ": 9.1, "effective_density_of_valence_states_at_300_K_per_cm3": 6.9e+20, "valence_top_at": "zone-boundary point k = (0, 0.5, −0.5)", "distance_to_the_next_valence_band_eV": 0.08}, "ground_state": {"method": "r²SCAN+rVV10", "program": "dft", "energy_above_hull_meV_per_atom": 10, "magnetic_order": "none"}, "run_times": {"this_property": ["r²SCAN+rVV10 single point with band energies, 6 runs (31 atoms, 40 k-points): from 11 s (bands at 1 k-point) to 48 s (bands at 270 k-points) on 16 vCPUs (Intel Xeon), summing to 3.0 min.", "BoltzTraP2, band interpolation and Boltzmann transport (31 atoms, 6 bands, 523 irreducible k-points): 9 s on 4 vCPUs (AMD EPYC).", "Together these used 49 vCPU-minutes."]}}